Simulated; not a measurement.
{"formula": "HgInF", "space_group": "P4/nmm", "property": "plasma frequency and Fermi velocity", "method": {"name": "r²SCAN", "program": "The DFT code and BoltzTraP2 26.3.1", "known_error": "In our tests on 28 metals, its plasma frequencies missed the measured ones by 13% in the median and were mostly too high, most of all in the magnets Fe and FeSn, at 1.7 and 2.6 times the measured."}, "notes": ["BoltzTraP2 interpolated the bands from 385 irreducible k-points. The sums over the Fermi surface are at 300 K, without spin–orbit coupling. The plasma frequency is Drude's, unscreened. All electrons are taken to have one mean free path λ, which isn't calculated. Correlations that make electrons heavier are left out."], "values": {"plasma_frequency_eV": 3.15, "rms_fermi_velocity_1e5_m_per_s": 9.34, "resistivity_times_mean_free_path_1e-16_ohm_m2": 48.3, "lowest_plasma_frequency_eV": 1.64, "highest_plasma_frequency_eV": 3.68, "resistivity_times_mean_free_path_along_best_axis_1e-16_ohm_m2": 37.0, "resistivity_times_mean_free_path_along_worst_axis_1e-16_ohm_m2": 125}, "structure": {"origin_choice": 2, "cell": {"a": 3.903, "c": 8.559}, "sites": [["Hg", "2c", 0.25, 0.25, 0.3905], ["In", "2c", 0.25, 0.25, 0.8312], ["F", "2a", 0.75, 0.25, 0]], "relaxed_in": "r²SCAN", "starting_structure": "a calculated one from the Alexandria database"}, "ground_state": {"method": "r²SCAN", "program": "dft", "energy_above_hull_meV_per_atom": 26, "magnetic_order": "none"}, "notes_on_the_results": {"notes": ["The plasma frequency is 3.68 eV in the ab plane and 1.64 along c, with a root mean square of 3.15. On their own k-mesh, these sums have 0.094 states per eV and atom at the Fermi level.", "The resistivity times λ is 37.0 × 10⁻¹⁶ Ω m² in the ab plane and 125 along c, with a harmonic mean of 48.3."]}, "run_times": {"this_property": ["r²SCAN single point with band energies, 2 runs (6 atoms, 384 k-points): 8 s (bands at 72 k-points) and 16 s (bands at 164 k-points) on 4 vCPUs.", "r²SCAN single point with band energies, 3 runs (6 atoms, 384 k-points): from 7 s (bands at 320 k-points) to 14 s (bands at 385 k-points) on 16 vCPUs, summing to 34 s.", "BoltzTraP2, band interpolation and Boltzmann transport, 3 runs (6 atoms, 3 bands): from 6 s (72 irreducible k-points) to 6 s (385 irreducible k-points) on 4 vCPUs (AMD EPYC), summing to 18 s.", "Together these used 12 vCPU-minutes."]}}